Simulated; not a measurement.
{"material": "amorphous As₁₅Ge₁₀Se₇₅", "family": "selector and phase-change alloys", "design": {"base": "Se", "second": "Ge", "second_percent": 10, "third": "As", "third_percent": 15, "fourth": null, "fourth_percent": 0}, "nominal_atomic_percent": {"As": 15.0, "Ge": 10.0, "Se": 75.0}, "method": "One cell of this glass, which learned potentials quenched from the melt and DFT then relaxed. One cell's values scatter about the glass's. The melts were cooled under a load, which was chosen to bring six trial glasses near their measured densities. So fast a quench leaves more disorder than a real glass has, and the composition may really crystallise or unmix. VASP then calculated the cells in r²SCAN+rVV10 at one k-point, without spin. A cell counts as relaxed if no force is over 0.15 eV/Å. A learned potential proposes how the ions follow a strain or a field, and directions in which it slides are pinned. That can leave one cell's modulus a fifth too high. The moduli are Voigt's averages, an upper bound. Neighbours are counted within 0.4 Å of the sum of their covalent radii but not across four-membered rings, and their means are over the atoms. The mean bond length averages each kind of bond's median. The formation energy is from the elements' crystals and molecules, whose runs had their own cutoff and k-meshes, with no correction. The electrons' responses are plain r²SCAN's. The spectrum is of independent electrons on a finer mesh, with the empty bands raised by HSE06's shift. Tauc's line is fitted where α is 100,000 to 400,000 per cm. The index is at 1550 nm, from that spectrum alone. The index leaves out the defects' absorption, below the Tauc gap or under 0.25 eV in r²SCAN. A nearly gapless cell's index can be a fifth from the others'.", "check_against_measurements": {"summary": "Against measurements on chalcogenide films and glasses, this method's mean error, and its root-mean-square error in a change, were: density 3% low and 4% (32 cases, and 1 with no value); Young's modulus 14% low and 20% (32 cases); index 7% high and 11% (18 cases); dielectric constant κ 4% high and 24% (8 cases, and 2 with no value); Tauc gap 22% low and 29% (27 cases). Over amorphous materials of all sorts, they were 1% high and 2% for 50 bond lengths, and 1% high and 13% for 53 coordination numbers. Between like materials the Tauc gap did no better than predicting no change. There were too few cases to judge dielectric constant κ. No formation energy or thermal conductivity was compared.", "properties": {"density": {"bar": "met", "least_change_taken_as_resolved": "10%"}, "Young's modulus": {"bar": "missed, with an error in a change of 20%, against a bar of 13% and 44% for predicting no change", "least_change_taken_as_resolved": "22%"}, "refractive index": {"bar": "missed, with an error in a change of 11%, against a bar of 3.5% and 22% for predicting no change", "least_change_taken_as_resolved": "13%"}, "mean bond length": {"bar": "missed, with an error in a change of 2.7% among films, against a bar of 2% and 22% for predicting no change", "least_change_taken_as_resolved": "4%"}, "mean coordination number": {"bar": "missed, with an error in a change of 13% (15% among films), against a bar of 10% and 69% for predicting no change", "least_change_taken_as_resolved": "17%"}}, "failed": {"Tauc gap, between like materials": "an error in a change of 29%, against a bar of 9% and 24% for predicting no change"}}, "atoms_in_the_cell": {"As": 14, "Ge": 10, "Se": 73}, "density_g_per_cm3": 4.26, "youngs_modulus_gpa": 13.067, "mean_coordination": 2.351, "mean_bond_length_angstrom": 2.391, "formation_energy_ev_per_atom": -0.053, "bulk_modulus_gpa": 11.558, "shear_modulus_gpa": 4.981, "failures": [], "structure_from_the_learned_potential": {"cubic_cell_side_angstrom": 14.241, "positions_angstrom": {"As": [[1.509, 13.426, 8.802], [7.787, 7.135, 13.502], [7.398, 11.797, 11.797], [7.979, 6.173, 8.886], [8.222, 1.011, 10.27], [9.958, 9.645, 7.204], [7.9, 0.647, 4.275], [11.058, 11.19, 11.024], [4.505, 2.691, 11.3], [6.16, 3.583, 8.192], [11.131, 10.268, 3.397], [5.353, 13.376, 6.207], [13.887, 7.227, 6.432], [7.569, 5.818, 2.355]], "Ge": [[2.372, 2.224, 8.576], [9.527, 7.497, 4.935], [12.84, 12.719, 1.747], [11.722, 13.696, 5.306], [5.877, 3.238, 2.771], [14.021, 5.137, 3.494], [14.085, 10.996, 10.232], [11.664, 2.518, 11.365], [4.189, 8.326, 12.315], [3.392, 2.81, 0.079]], "Se": [[10.107, 9.046, 10.349], [13.562, 1.482, 14.152], [3.535, 13.672, 4.661], [3.654, 0.281, 9.132], [12.902, 9.893, 11.966], [13.827, 4.577, 9.306], [0.196, 1.26, 8.792], [10.553, 0.524, 10.654], [6.306, 2.339, 4.945], [11.181, 7.864, 3.269], [0.63, 7.229, 2.834], [13.627, 12.343, 5.631], [11.493, 4.139, 9.597], [4.028, 12.721, 1.315], [8.027, 12.886, 9.76], [9.412, 6.213, 11.99], [14.093, 6.842, 8.877], [0.655, 13.345, 2.743], [3.749, 10.654, 12.665], [10.525, 7.273, 7.085], [10.702, 2.698, 4.64], [1.328, 3.853, 0.712], [5.141, 5.211, 6.752], [3.119, 9.398, 9.099], [7.569, 11.883, 0.878], [8.445, 9.594, 5.296], [5.716, 13.403, 12.345], [6.382, 7.135, 7.373], [8.806, 3.948, 12.189], [6.28, 4.961, 10.163], [12.549, 10.398, 1.445], [1.931, 13.634, 0.749], [9.865, 12.921, 6.612], [1.289, 8.612, 14.066], [2.338, 9.559, 4.874], [5.032, 11.122, 7.069], [0.927, 9.857, 8.424], [9.408, 8.845, 14.012], [7.051, 1.089, 12.445], [11.006, 13.632, 3.021], [3.261, 7.264, 14.225], [4.314, 1.689, 1.945], [12.075, 4.874, 2.129], [3.036, 1.243, 12.591], [12.262, 11.886, 9.018], [1.839, 0.616, 5.724], [2.654, 2.764, 6.283], [12.33, 1.647, 5.966], [3.938, 10.485, 0.813], [5.178, 5.493, 2.757], [8.608, 0.641, 6.609], [4.626, 9.8, 5.163], [6.626, 12.822, 4.254], [4.784, 4.287, 13.102], [8.482, 4.078, 7.764], [11.658, 2.604, 2.499], [13.944, 7.122, 0.548], [1.263, 12.664, 11.075], [8.529, 9.818, 1.676], [1.966, 7.286, 5.585], [12.489, 13.58, 13.836], [2.819, 4.0, 10.013], [8.278, 9.598, 8.959], [9.055, 12.504, 13.435], [10.66, 3.164, 13.417], [8.39, 5.478, 4.595], [2.966, 7.489, 10.464], [7.909, 3.544, 1.607], [1.278, 3.345, 3.024], [6.463, 8.009, 11.684], [13.922, 1.86, 11.862], [13.656, 4.922, 5.84], [12.787, 10.149, 5.271]]}}, "structure_relaxed_by_dft": {"cubic_cell_side_angstrom": 14.324, "positions_angstrom": {"As": [[1.525, 13.551, 8.876], [7.794, 7.165, 13.403], [7.553, 11.907, 12.007], [7.888, 6.259, 8.834], [8.429, 0.942, 10.237], [9.951, 9.679, 7.262], [7.882, 0.588, 4.297], [11.102, 11.221, 11.164], [4.502, 2.654, 11.365], [6.132, 3.592, 8.278], [11.143, 10.33, 3.41], [5.286, 13.511, 6.279], [14.004, 7.282, 6.507], [7.798, 5.742, 2.26]], "Ge": [[2.372, 2.3, 8.629], [9.559, 7.525, 4.967], [12.87, 12.782, 1.746], [11.794, 13.746, 5.338], [5.983, 3.212, 2.782], [14.223, 5.204, 3.528], [14.165, 11.071, 10.299], [11.762, 2.603, 11.483], [4.203, 8.407, 12.327], [3.451, 2.803, 0.115]], "Se": [[10.258, 9.077, 10.371], [13.643, 1.479, 14.268], [3.505, 13.827, 4.702], [3.646, 0.347, 9.217], [13.018, 9.928, 12.031], [13.945, 4.618, 9.475], [0.21, 1.299, 8.85], [10.729, 0.56, 10.82], [6.348, 2.324, 4.987], [11.218, 7.919, 3.324], [0.627, 7.341, 2.834], [13.687, 12.368, 5.677], [11.589, 4.128, 9.645], [4.002, 12.796, 1.248], [8.283, 12.867, 9.893], [9.453, 6.273, 11.892], [14.105, 6.872, 8.977], [0.599, 13.449, 2.734], [3.783, 10.74, 12.668], [10.525, 7.275, 7.128], [10.766, 2.642, 4.6], [1.395, 3.833, 0.779], [5.052, 5.14, 6.756], [3.09, 9.446, 9.13], [7.515, 11.844, 0.872], [8.421, 9.577, 5.365], [5.851, 13.541, 12.374], [6.23, 7.123, 7.289], [8.852, 4.013, 12.23], [6.2, 5.066, 10.171], [12.542, 10.456, 1.44], [1.895, 13.744, 0.75], [9.919, 12.954, 6.626], [1.329, 8.659, 14.085], [2.29, 9.638, 4.931], [4.921, 11.283, 7.186], [0.884, 9.906, 8.494], [9.41, 8.836, 14.08], [7.222, 1.127, 12.379], [11.054, 13.678, 3.059], [3.377, 7.345, 14.268], [4.387, 1.685, 1.989], [12.325, 4.854, 2.125], [3.035, 1.246, 12.709], [12.293, 12.018, 9.193], [1.796, 0.666, 5.783], [2.659, 2.822, 6.325], [12.345, 1.629, 6.018], [4.003, 10.549, 0.743], [5.383, 5.491, 2.611], [8.676, 0.601, 6.604], [4.557, 9.957, 5.262], [6.588, 12.873, 4.354], [4.877, 4.219, 13.188], [8.423, 4.146, 7.773], [11.878, 2.595, 2.531], [14.115, 7.161, 0.533], [1.295, 12.723, 11.135], [8.451, 9.756, 1.646], [1.999, 7.375, 5.682], [12.492, 13.686, 13.936], [2.864, 4.048, 10.096], [8.351, 9.621, 9.08], [9.111, 12.689, 13.738], [10.689, 3.265, 13.51], [8.464, 5.495, 4.568], [2.957, 7.539, 10.503], [8.068, 3.398, 1.673], [1.494, 3.472, 3.132], [6.481, 8.173, 11.648], [14.015, 1.904, 11.984], [13.737, 4.993, 5.867], [12.782, 10.206, 5.275]]}}, "run_times": ["melt and quench on a learned NEP in LAMMPS, and an anneal on PET-MAD-S 1.6, 6 runs (97 to 103 atoms): 620 to 705 s each on 4 vCPUs (Intel Xeon).", "r²SCAN+rVV10 relaxation in VASP, 6 runs (97 to 103 atoms): 350 to 1,711 s each on 16 vCPUs (AMD EPYC, Intel Xeon).", "r²SCAN response to a field in VASP, 4 runs (97 to 103 atoms): 839 to 1,569 s each on 16 vCPUs (AMD EPYC, Intel Xeon).", "r²SCAN+rVV10 force constants in VASP, 4 runs (97 to 103 atoms): 381 to 1,048 s each on 16 vCPUs (AMD EPYC, Intel Xeon).", "r²SCAN+rVV10 elastic constants in VASP, 6 runs (97 to 103 atoms): 562 to 1,424 s each on 16 vCPUs (AMD EPYC, Intel Xeon).", "HSE06 levels in VASP, 4 runs (97 to 103 atoms): 119 to 260 s each on 16 vCPUs (AMD EPYC).", "r²SCAN optical spectrum in VASP, 4 runs (97 to 103 atoms): 343 to 481 s each on 16 vCPUs (AMD EPYC)."]}